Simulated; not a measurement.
{"subject": "Diffusion of one Co adatom on Cu(111) with Ge in a quarter of its top layer", "series": ["Adatoms on Cu(111) with Ge in a quarter of its top layer, in which the adatom changes", "Co adatoms on Cu(111), with a solute in a quarter of its top layer, in which the solute changes"], "substrate": "The cell has Cu₆₀Ge₄ and one adatom, in 10.07 × 10.07 Å at 60°, and is 21.7 Å high. It was cut from the fcc crystal (a = 3.561 Å in r²SCAN+rVV10), with close-packed rows along x, and its lowest 32 atoms are held. The added element's arrangement is a chosen model, p(2×2), and wasn't compared with others, such as mixed, clustered or misfitted ones. The clean slab was relaxed in each semilocal method, also from one random shake, which found nothing lower by over 0.02 eV. No other reconstruction was tried, whatever the real face does.", "method": {"r²SCAN+rVV10": "Plane-wave PAW in the DFT code, with a cutoff of 510 eV (the middle of a smooth one), 3 × 3 k-points centred on Γ, Gaussian smearing of 0.15 eV extrapolated to zero, and a dipole correction. Spin is collinear, with a free moment. Each site and saddle is converged to 0.03 eV/Å on DFT's own forces, and each saddle's DFT curvature along its path is negative or nearly zero, unless a doubt says otherwise. Forces had an SCF tolerance of 1e-6 eV an atom, which is looser than the default. Each energy had the default, and the program's search for lower electronic states.", "PBEsol": "Converged in the same way at its own lattice constant (+0.1%), with a cutoff of 420 eV. r²SCAN+rVV10's points didn't give its barriers, so it had a search of its own, from those paths.", "RPBE": "Converged in the same way at its own lattice constant (+3.2%), with a cutoff of 420 eV. r²SCAN+rVV10's points didn't give its barriers, so it had a search of its own, from those paths.", "search": "The learned potential PET-OMat-S v1.0.0, corrected to this case's 26 r²SCAN+rVV10 points, proposed the structures. From 10 unlike places it found 4 sites and traced 3 paths between sites, and 6 exchanges with one surface atom, of which DFT followed the lowest if it came within about 0.6 eV of the hops. Every energy here is DFT's, but which sites a saddle joins, and the stability of each point in other directions, rest on that corrected potential. An exchange that DFT didn't follow can still end far below the adatom's lowest site.", "left_out": "The energies have no zero-point or thermal part, and no spin–orbit coupling. The cell is neutral, and the surface has no defects but those named."}, "known_errors": ["No measurement on a strained, capped, alloyed or partly covered metal was compared. Against 87 measured barriers on flat faces, mostly of metals, r²SCAN+rVV10's median error is 26% (0.08 eV), more often too high than too low, which misses our mark of 20%. Between cases that share an adatom or a substrate and differ by over 0.1 eV, it has the right order in 169 of 186 pairs, with a mean error of 47% of the mean difference. The measurements have errors too, and those of different laboratories sometimes differ severalfold. On the 67 that all three have, the median errors are 25% in r²SCAN+rVV10, 26% in PBEsol and 19% in RPBE.", "Against 26 measured adsorption energies of metal atoms, nearly all on metals, r²SCAN+rVV10's median error is 26% (0.53 eV; always guessing the measured median gives 15%), and it binds too strongly in 21. That misses our mark of 10%.", "A harder search from other starts, begun on another potential, was made for 24 random cases of this sort. It changed none of 31 barriers by over 0.03 eV, and 2 more had a value in only one of the searches. Rearranged structures are only met by chance, and it met one over 0.1 eV below the usual search's lowest in 1 of those cases. In one its lowest site was 1.6 eV (20%) higher.", "In 15 random cases on flat metals, two more layers with a finer k-mesh and more vacuum changed barriers by a mean of 0.01 eV (2% of their mean size) and at most 0.03 eV, and adsorption energies by a mean of 0.04 eV (1% or less of their mean size) and at most 0.14 eV. In 1 case the larger cell gave no barrier. In one more the two cells' lowest sites were unlike structures, 2.8 eV apart.", "In 11 random cases on flat metals, a wider cell changed barriers by a mean of 0.01 eV (3% of their mean size) and at most 0.07 eV, and adsorption energies by a mean of 0.04 eV (1% of their mean size) and at most 0.11 eV. In one more the two cells' lowest sites were unlike structures, 1.1 eV apart."], "meanings": "An adsorption energy is from the clean slab and the free atom, and is negative where the atom binds. A barrier for hopping is the highest saddle on the lowest route that was found from the adatom's lowest site to a copy of it, less that site's energy. A structure counts as rearranged, and not as a site, if an atom of the slab has left its place, or if the adatom lies over 2 Å below where it would touch the slab from above (by covalent radii). In an exchange the adatom takes a surface atom's place, and that atom becomes the adatom. Its barrier also counts from the lowest site.", "energies_eV": {"barrier for hopping, in the easiest direction": {"r²SCAN+rVV10": 0.063, "PBEsol": 0.184, "RPBE": 0.09}, "barrier for exchange with a surface atom": {"PBEsol": 0.479, "RPBE": 0.346}, "adsorption energy": {"r²SCAN+rVV10": -2.845, "PBEsol": -3.245, "RPBE": -2.241}}, "agreement_between_methods": ["The barrier for hopping spans 0.121 eV among these 3 methods, or 108% of their mean size.", "The adsorption energy spans 1.004 eV among these 3 methods, or 36% of their mean size.", "Of the easiest hop and exchange, the easiest hop is lower in PBEsol and RPBE.", "They agree on the sign of each energy that more than one of them gives."], "rates_per_second": {"about": "At 25, 100, 250 and 400 °C, for crossing one copy of that saddle from the site that its barrier counts from, by transition-state theory with no tunnelling or recrossing. Every method takes r²SCAN+rVV10's prefactors, which treat the adatom alone, on a held slab, as a quantum harmonic oscillator. The prefactors haven't been checked against measurements, and an error of 0.1 eV in a barrier changes a rate 49-fold at 25 °C and 5.6-fold at 400 °C.", "hopping, in the easiest direction": {"prefactor": "2.2e12, 2.2e12, 2.2e12, 2.2e12 (from vibrations of 2.8, 3.3 and 5.9 THz at the site, and 4.3 and 5.9 THz across the saddle)", "note": "The barrier is under 3 kT from 25 °C in r²SCAN+rVV10, and from 100 °C in RPBE. The motion is then no longer by separate hops, and the rate is only a scale.", "r²SCAN+rVV10": "1.9e11, 3.0e11, 5.3e11, 7.3e11", "PBEsol": "1.7e9, 7.0e9, 3.6e10, 9.0e10", "RPBE": "6.5e10, 1.3e11, 2.9e11, 4.6e11", "fastest_over_slowest": "1.1e2, 43, 15, 8.1"}, "exchange with a surface atom": {"prefactor": "2.2e12, 2.2e12, 2.2e12, 2.2e12 (assumed to be that for hopping in the easiest direction, so these rates may be tenfold off or more)", "PBEsol": "1.7e4, 7.3e5, 5.2e7, 5.6e8", "RPBE": "3.1e6, 4.6e7, 1.0e9, 5.5e9", "fastest_over_slowest": "1.8e2, 63, 19, 9.9"}}, "routes_in_r²SCAN+rVV10": {"barrier for hopping, in the easiest direction": "Routes of this height span the whole plane. On the corrected potential one of them has 4 moves, of 1.8, 1.1, 1.2 and 1.7 Å, and advances by (-2.5, -4.4) Å."}, "sites_and_saddles_in_r²SCAN+rVV10": {"lowest site": {"place": "0.3 Å from an fcc hollow (above no atom of the second layer)", "nearest_neighbours_A": "2 Cu at 2.35, 1 Ge at 2.40", "height_over_the_clean_slab's_outermost_atom_A": 1.62, "most_displaced_atom_of_the_slab": "Cu, by 0.10 Å", "adatom's_Bader_charge_e": 0.23, "adatom's_Hirshfeld_moment_muB": 2.04, "cell's_moment_muB": 2.07, "change_in_the_work_function_eV": -0.57, "atoms_around_the_adatom_A": "Co 0.00 0.00 0.00; Cu -1.06 -0.92 -1.88; Cu 0.27 1.38 -1.88; Ge 1.57 -0.91 -1.58; Cu -2.22 1.28 -1.72; Cu 0.26 -3.06 -1.80; Cu 2.78 1.30 -1.80; Ge -3.54 -0.88 -1.62; Ge -1.00 3.51 -1.62; Cu -0.99 0.57 -3.91"}, "saddle of the hop": {"energy_over_the_lowest_site_eV": 0.063, "place": "0.2 Å from a bridge", "nearest_neighbours_A": "1 Cu at 2.30, 1 Ge at 2.31, 1 Cu at 2.60", "height_over_the_clean_slab's_outermost_atom_A": 1.58, "most_displaced_atom_of_the_slab": "Cu, by 0.21 Å", "adatom's_Bader_charge_e": 0.21, "adatom's_Hirshfeld_moment_muB": 2.04, "cell's_moment_muB": 2.05, "change_in_the_work_function_eV": -0.55, "adatom's_rough_share_of_the_motion_along_the_path": 0.94, "atoms_around_the_adatom_A": "Co 0.00 0.00 0.00; Cu -0.77 1.03 -1.91; Ge 0.65 -1.44 -1.68; Cu 1.78 0.86 -1.69; Cu -1.87 -1.25 -1.69; Cu 0.59 3.09 -1.76; Cu -3.23 0.88 -1.76; Cu 3.13 -1.31 -1.78; Cu 0.57 0.16 -3.84; Ge -1.96 3.11 -1.55; Cu -0.69 -3.51 -1.78"}, "other site 1": {"energy_over_the_lowest_site_eV": -0.003, "place": "an hcp hollow (above an atom of the second layer)", "nearest_neighbours_A": "3 Cu at 2.38", "height_over_the_clean_slab's_outermost_atom_A": 1.65, "most_displaced_atom_of_the_slab": "Cu, by 0.04 Å", "adatom's_Bader_charge_e": 0.25, "adatom's_Hirshfeld_moment_muB": 2.11, "cell's_moment_muB": 2.15, "change_in_the_work_function_eV": -0.59, "atoms_around_the_adatom_A": "Co 0.00 0.00 0.00; Cu -1.29 0.74 -1.86; Cu 1.29 0.74 -1.86; Cu 0.00 -1.50 -1.86; Ge 0.00 2.90 -1.63; Ge -2.52 -1.46 -1.63; Ge 2.53 -1.46 -1.63; Cu 0.00 -0.01 -3.94"}, "other site 2": {"energy_over_the_lowest_site_eV": 0.011, "place": "0.3 Å from an hcp hollow (above an atom of the second layer)", "nearest_neighbours_A": "2 Cu at 2.35, 1 Ge at 2.41", "height_over_the_clean_slab's_outermost_atom_A": 1.61, "most_displaced_atom_of_the_slab": "Cu, by 0.11 Å", "adatom's_Bader_charge_e": 0.23, "adatom's_Hirshfeld_moment_muB": 2.05, "cell's_moment_muB": 2.15, "change_in_the_work_function_eV": -0.57, "atoms_around_the_adatom_A": "Co 0.00 0.00 0.00; Cu -0.29 -1.38 -1.88; Cu 1.05 0.94 -1.88; Ge -1.59 0.92 -1.55; Cu 2.20 -1.27 -1.72; Cu -0.28 3.07 -1.79; Cu -2.80 -1.29 -1.79; Cu -0.27 0.16 -3.88; Ge 0.99 -3.50 -1.60; Ge 3.53 0.89 -1.60"}}, "in_the_other_searches": {"PBEsol": {"lowest site": {"place": "an fcc hollow (above no atom of the second layer)", "nearest_neighbours_A": "1 Ge at 2.23, 2 Cu at 2.32", "size_of_the_adatom's_moment_muB": 1.7}, "saddle of the easiest hop": {"place": "an hcp hollow (above an atom of the second layer)", "nearest_neighbours_A": "2 Cu at 2.33, 1 Cu at 2.39", "size_of_the_adatom's_moment_muB": 2.03}}, "RPBE": {"lowest site": {"place": "an fcc hollow (above no atom of the second layer)", "nearest_neighbours_A": "1 Ge at 2.34, 2 Cu at 2.41", "size_of_the_adatom's_moment_muB": 1.91}, "saddle of the easiest hop": {"place": "0.3 Å from an hcp hollow (above an atom of the second layer)", "nearest_neighbours_A": "2 Cu at 2.40, 1 Cu at 2.54", "size_of_the_adatom's_moment_muB": 2.09}}}, "clean_surface": {"work_function_eV": {"r²SCAN+rVV10": 4.84, "PBEsol": 4.8, "RPBE": 4.52}, "top_layer's_d_band_centre_from_the_Fermi_level_eV": {"r²SCAN+rVV10": {"Cu": -2.83}}}, "free_atom": {"moment_muB": {"r²SCAN+rVV10": 3.0, "PBEsol": 3.0, "RPBE": 3.0}}, "run_times": ["r²SCAN+rVV10 relaxation of a bulk metal in the DFT code (1 atoms): 8 s on 8 vCPUs (AMD EPYC).", "r²SCAN+rVV10 relaxation of a clean slab (64 atoms): 292 s on 16 vCPUs (AMD EPYC).", "search for sites and paths on the learned potential PET-OMat-S v1.0.0 (65 atoms): 242 s on 8 vCPUs (AMD EPYC).", "r²SCAN+rVV10 single points that steer the search in the DFT code, 6 runs (65 atoms): 461 to 1,551 s each on 16 vCPUs (AMD EPYC, AMD EPYC 9755, Intel Xeon, Intel Xeon 6975P-C).", "search for sites and paths on the learned potential PET-OMat-S v1.0.0, corrected to the DFT points so far, 10 runs (65 atoms): 166 to 393 s each on 8 vCPUs (AMD EPYC).", "r²SCAN+rVV10 points that settle a minimum, and its search for lower states, in the DFT code, 3 runs (65 atoms): 613 to 979 s each on 16 vCPUs (AMD EPYC, Intel Xeon).", "r²SCAN+rVV10 points that settle a saddle, and its search for lower states, in the DFT code, 3 runs (65 atoms): 1,449 to 2,577 s each on 16 vCPUs (AMD EPYC, Intel Xeon).", "r²SCAN+rVV10 single point of a clean slab, with the search for lower states, in the DFT code (64 atoms): 628 s on 16 vCPUs (AMD EPYC 9755).", "r²SCAN+rVV10 states of a free atom in the DFT code (1 atoms): 152 s on 8 vCPUs (AMD EPYC).", "r²SCAN+rVV10 single points for the adatom's vibrations in the DFT code, 2 runs (65 atoms): 1,059 to 1,116 s each on 16 vCPUs (AMD EPYC, Intel Xeon).", "PBEsol relaxation of a bulk metal in the DFT code (1 atoms): 7 s on 8 vCPUs (AMD EPYC).", "PBEsol relaxation of a clean slab, 2 runs (64 atoms): 28 to 260 s each on 16 vCPUs (AMD EPYC).", "PBEsol single point of a clean slab, with the search for lower states, in the DFT code (64 atoms): 277 s on 16 vCPUs (AMD EPYC).", "PBEsol states of a free atom in the DFT code (1 atoms): 26 s on 8 vCPUs (AMD EPYC).", "PBEsol points that settle a minimum, and its search for lower states, in the DFT code, 4 runs (65 atoms): 292 to 583 s each on 16 vCPUs (AMD EPYC, Intel Xeon).", "PBEsol points that settle a saddle, and its search for lower states, in the DFT code, 4 runs (65 atoms): 395 to 1,039 s each on 16 vCPUs (AMD EPYC, Intel Xeon).", "PBEsol single points that steer the search in the DFT code, 2 runs (65 atoms): 272 to 279 s each on 16 vCPUs (AMD EPYC 9755).", "RPBE relaxation of a bulk metal in the DFT code (1 atoms): 6 s on 8 vCPUs (AMD EPYC).", "RPBE relaxation of a clean slab, 2 runs (64 atoms): 23 to 241 s each on 16 vCPUs (AMD EPYC).", "RPBE single point of a clean slab, with the search for lower states, in the DFT code (64 atoms): 219 s on 16 vCPUs (AMD EPYC).", "RPBE states of a free atom in the DFT code (1 atoms): 30 s on 8 vCPUs (AMD EPYC).", "RPBE points that settle a minimum, and its search for lower states, in the DFT code, 4 runs (65 atoms): 250 to 511 s each on 16 vCPUs (AMD EPYC).", "RPBE points that settle a saddle, and its search for lower states, in the DFT code, 4 runs (65 atoms): 333 to 776 s each on 16 vCPUs (AMD EPYC, Intel Xeon).", "RPBE single points that steer the search in the DFT code, 3 runs (65 atoms): 217 to 442 s each on 16 vCPUs (AMD EPYC 9755)."]}